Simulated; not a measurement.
{"formula": "C4H10BN3", "space_group": "P2_1/c", "property": "Bader charges", "method": {"name": "r²SCAN+rVV10, with Bader's analysis of the density", "program": "our DFT code", "known_error": "In our tests on over 100 crystals, our DFT code's and VASP's mean charges of an element differed by 0.01 e in the median, and by about 0.3 e at most, in perchlorates, where our DFT code's match a calculation with all the electrons."}, "notes": ["Sites are numbered by element in the order of the structure's list, and are given only where an element's atoms differ by 0.05 e or more.", "A Bader charge is not an oxidation state: in a salt it's usually smaller, and in an alloy it also counts how the atoms share the space.", "Our own script averages the atoms' charges, and gives any maximum of the density on a bond between two like atoms of a non-metal or metalloid to those atoms.", "The remaining notes are on the crystal's structure and ground state.", "In a crystal of molecules, the gap in r²SCAN+rVV10 was typically 35 to 45% narrower than by G₀W₀ in our tests."], "structure": {"cell": {"a": 11.248, "b": 4.449, "c": 12.396, "beta": 102.13}, "sites": [["C", "4e", 0.0591, 0.2228, 0.1187], ["C", "4e", 0.2443, 0.1578, 0.8767], ["C", "4e", 0.2444, 0.5118, 0.2095], ["C", "4e", 0.4141, 0.6918, 0.3591], ["H", "4e", 0.0296, 0.6947, 0.8723], ["H", "4e", 0.06, -0.0219, 0.1178], ["H", "4e", 0.0813, 0.1904, 0.5435], ["H", "4e", 0.2087, 0.6562, 0.0257], ["H", "4e", 0.2724, 0.1911, 0.9646], ["H", "4e", 0.3072, 0.5614, 0.6346], ["H", "4e", 0.3805, 0.5571, 0.0991], ["H", "4e", 0.4117, 0.6025, 0.8113], ["H", "4e", 0.4174, 0.7464, 0.4453], ["H", "4e", 0.4941, 0.5613, 0.3514], ["B", "4e", 0.2856, 0.6759, 0.11], ["N", "4e", 0.1499, 0.2169, 0.3137], ["N", "4e", 0.1512, 0.1738, 0.711], ["N", "4e", 0.3037, 0.5228, 0.317]], "relaxed_in": "r²SCAN+rVV10", "starting_structure": "a measured one from the Crystallography Open Database"}, "values": {"mean_charges_e": {"C": 0.59, "H": -0.12, "B": 1.86, "N": -1.0}, "charges_of_unlike_sites_e": {"C1": 0.32, "C2": 1.09, "C3": 0.63, "C4": 0.31, "H1": 0.1, "H2": 0.07, "H3": 0.07, "H4": -0.63, "H5": 0.18, "H6": -0.61, "H7": -0.6, "H8": 0.07, "H9": 0.08, "H10": 0.08, "N1": -0.76, "N2": -0.9, "N3": -1.35}, "mean_basin_volumes_Å3": {"C": 9.1, "H": 7.4, "B": 3.2, "N": 12.5}}, "ground_state": {"method": "r²SCAN+rVV10", "program": "our DFT code", "energy_above_hull_meV_per_atom": 319, "magnetic_order": "none"}, "notes_on_the_results": {"notes": ["The remaining notes are on the crystal's structure and ground state.", "Its volume ends 9% smaller than in the measured structure from which it began. The calculation leaves out thermal and zero-point expansion."]}, "run_times": {"this_property": ["Our DFT code, r²SCAN+rVV10 single point with Bader charges (72 atoms, 70 k-points): 41 s on 16 vCPUs (AMD EPYC)."]}}